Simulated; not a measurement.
{"formula": "Sc4Co2Ir", "space_group": "R-3m", "property": "orbital make-up of the electronic states", "method": {"name": "r²SCAN, with Löwdin's projections of the states", "program": "our DFT code", "known_error": "In our tests on 61 crystals, our DFT code and VASP agreed within 0.05 eV on a centre and 1 point on a share nine times in ten, but another choice of orbitals often changes a share by 10 to 60% of itself, and typically moves a centre by 0.1 eV, or by 0.3 for an early metal's d and 0.7 for a metal's p."}, "notes": ["Our DFT code projects the states on free atoms' orbitals, made orthogonal by Löwdin's method, and our own script averages over energy, so counts and shares are approximate.", "A shell's centre is the mean energy of the middle 80% of its filled states, over all its element's atoms, and its marks are the means around their 10% and 90% points. Its count includes its share of the bonds, so a formally empty shell has one too.", "Energies are from the Fermi level, and states are counted down to −12 eV, or −17 for Sc 3d. A shell may have gaps between its marks, so its centre is a mean and needn't be a level. Weight in a distant band can pull a mark far out, and the centre too.", "Densities of states are of both spins, and are converged to about 5%, except beside narrow peaks and in dips. Those at the Fermi level are averaged over about 0.1 eV, so beside a steep edge they take in its tail.", "The rest of the states lies in shells that aren't named, such as most elements' outer s, or in no orbital, as between the atoms. Most metals' empty p shells aren't projected on, so their neighbours' counts and shares take in part of that weight.", "The d shell of Sc is wide enough to take in part of the neighbours' states, so its weight in the filled states and at the Fermi level can be too high.", "These states are calculated without spin–orbit coupling, which would split Ir 5d.", "The remaining notes are on the crystal's structure and ground state.", "r²SCAN puts the magnetic metals Cr, Fe and Co too low in energy beside many of their compounds, so one that has been made can seem unstable, most of all where that element is among its competing phases."], "caution": "The crystal's structure or ground state is in some doubt; see the notes after the results.", "values": {"filled_shells": {"Sc 3d": {"electrons_per_atom": 1.9, "centre_eV": -1.65, "lower_mark_eV": -3.7, "upper_mark_eV": -0.3}, "Co 3d": {"electrons_per_atom": 8.0, "centre_eV": -1.45, "lower_mark_eV": -2.6, "upper_mark_eV": -0.7}, "Ir 5d": {"electrons_per_atom": 8.1, "centre_eV": -2.86, "lower_mark_eV": -3.8, "upper_mark_eV": -1.2}}, "states_at_the_fermi_level_per_eV_per_atom": 0.36, "mean_states_per_eV_per_atom_in_ranges_from_the_fermi_level": {"−1.5 to 0 eV": 1.45, "−0.3 to 0 eV": 0.59, "0 to 0.3 eV": 0.41, "0 to 1.5 eV": 0.53}, "shares_at_the_fermi_level_percent": {"Sc 3d": 54, "Co 3d": 18, "Ir 5d": 3, "the rest": 25}, "states_at_the_fermi_level_per_eV_per_atom_of_its_element": {"Sc 3d": 0.34, "Co 3d": 0.23, "Ir 5d": 0.063}}, "structure": {"cell": {"a": 4.454, "c": 21.636}, "sites": [["Sc", "6c", 0, 0, 0.1269], ["Sc", "6c", 0, 0, 0.3785], ["Co", "6c", 0, 0, 0.2533], ["Ir", "3a", 0, 0, 0]], "relaxed_in": "r²SCAN", "starting_structure": "a calculated one from the Alexandria database"}, "ground_state": {"method": "r²SCAN", "program": "our DFT code", "energy_above_hull_meV_per_atom": 138, "magnetic_order": "antiferromagnetic"}, "notes_on_the_results": {"notes": ["Within 1.5 eV of the Fermi level the density of states, per eV and atom and averaged over about 0.1 eV, is highest (2.38) at −0.90 eV. It stays above half of that from −1.88 to −0.53 eV, which reaches beyond those 1.5 eV. Within 1.5 eV of the Fermi level it is lowest (0.34) at +0.05 eV.", "The remaining notes are on the crystal's structure and ground state.", "Only some starts reach its moments, and DFT often gives such a metal moments that the real one lacks, so this one's may not be real.", "In its magnetic order, a distortion strains the crystal by up to 0.6% and shifts atoms by up to 0.01 Å, which is averaged out in the structure that is given."]}, "run_times": {"this_property": ["Our DFT code, r²SCAN single point with density of states, 2 runs (14 atoms, 200 k-points, 1,215-point k-mesh for the density of states, spin-polarised): 79 s to 1.8 min each on 16 vCPUs."]}}